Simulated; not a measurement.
{"formula": "Na3Ce2ScSe6", "space_group": "C2/m", "property": "magnetic ground state among collinear orders", "method": {"name": "r²SCAN+rVV10", "program": "dft", "known_error": "On compounds of Ce, Yb and the actinides in our tests, it told rightly whether a magnet has a net moment or is an antiferromagnet in 29 of 41, and gave moments to 30 of 43 that have no magnetic order. Its competing phases and elements may have used any of our builds. Put on one zero, their energies agreed within 0.13 meV per atom in nine of ten, but about one magnetic run in fifty ended in another state."}, "notes": ["The moments are spins alone, and a site's is that within a sphere whose radius is about 0.4 of its atom's shortest bond.", "r²SCAN leaves the 4f electron of trivalent Ce at the Fermi level, which can make an insulator a metal. A partly filled 4f shell has several states in r²SCAN, and a calculation can end in one that is up to 0.1 eV per atom above the lowest.", "Beside the open 4f shell of trivalent Ce, Eu or Yb, the gap in r²SCAN+rVV10 usually opens at the 4f levels, and was 4 to 8 times too narrow in our tests on five oxides.", "The moment on Ce is the spin alone, without the orbital moment, which opposes the spin and is usually larger."], "caution": "Some of these results are doubtful; see the notes after them.", "values": {"magnetic_order": "antiferromagnetic", "kind_of_order_is_decided_in_this_method": false, "net_moment_μB_per_formula_unit": 0.0, "site_moments_μB": {"Ce": [1.01, -1.01]}, "list_of_orders": [{"order": "the ground state's order (spins opposed in all of the Ce–Ce pairs at 4.18 Å, none at 7.23 Å and half at 7.26 Å)", "energy_meV_per_magnetic_atom": -0.4}, {"order": "parallel spins", "energy_meV_per_magnetic_atom": 0}, {"order": "spins opposed in 1/3 of the Ce–Ce pairs at 4.18 Å, 2/3 at 7.23 Å and none at 7.26 Å", "energy_meV_per_magnetic_atom": 0.0}, {"order": "spins opposed in none of the Ce–Ce pairs at 4.18 Å, none at 7.23 Å and all at 7.26 Å", "energy_meV_per_magnetic_atom": 0.0}]}, "structure": {"cell": {"a": 7.232, "b": 12.534, "c": 7.259, "beta": 109.51}, "sites": [["Na", "2a", 0, 0, 0], ["Na", "4g", 0, 0.3312, 0], ["Ce", "4h", 0, 0.1664, 0.5], ["Sc", "2d", 0, 0.5, 0.5], ["Se", "4i", 0.2658, 0, 0.7317], ["Se", "8j", 0.2345, 0.3435, 0.734]], "relaxed_in": "r²SCAN+rVV10", "starting_structure": "a calculated one from the Alexandria database"}, "ground_state": {"method": "r²SCAN+rVV10", "program": "dft", "energy_above_hull_meV_per_atom": 20}, "notes_on_the_results": {"notes": ["By their coarse meshes of k-points, the list's energies can be several meV off.", "The lowest orders that were compared lie within 1 meV per magnetic atom of each other, so in this method the crystal would order only below about 10 K, if at all, unless other pairs of spins couple more strongly.", "The magnetic order is undecided, since the lowest states are too close to rank with confidence. One of them has a net moment of 2.0 μB per formula unit, and the values are for another. Spins are opposed in all of the Ce–Ce pairs at 4.18 Å. The spins form alternating (010) layers, 2.1 to 4.2 Å apart.", "This is the lowest state found from 13 collinear starts. The list's distances and energies, per Ce, are from rougher runs with fewer k-points, on the structure relaxed from parallel spins. With the full k-points, and relaxed only where that promised a gain, this state lies 0.4 meV per Ce below parallel spins. Relaxing this order promised next to no gain, so its structure is the one to which the parallel start relaxed. The gap depends on the order: in r²SCAN+rVV10 and on the same k-points, another state, with a net moment of 2.0 μB per formula unit, has a gap that is 0.10 eV narrower. The list leaves out further states, from +0.1 up."]}}